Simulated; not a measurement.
{"formula": "Sr3(BO3)P", "space_group": "P6_3/mmc", "property": "point defect", "of": {"defect": "N on O's site"}, "method": {"name": "DD-RSH-CAM supercell at one k-point, with the atoms held where r²SCAN left them after a search in PBEsol, and corrected for its size", "program": "VASP 6.6.1, with our DFT code for the band gap and the permittivities, and pydefect 0.10.1 for the correction", "known_error": "Four deep acceptors' levels were 0.4 to 1.2 eV deeper than measured."}, "notes": ["Charges from +1 to −1 were calculated, in a supercell of 64 atoms whose images lie 10.5 Å apart. There, at one mean-value k-point, away from Γ, VASP relaxed eight defect structures with PBEsol, and then, with r²SCAN, the best at each charge that the defect held. A relaxation stops, often at its first step in the second functional, once it is predicted to gain under 4 meV more in the first or 8 meV in the second, and that gain is counted. One that runs out of steps may have up to 50 meV left. The size correction (after Kumagai and Oba) uses a static permittivity of 10.5 to 12.6 by axis.", "Only the nearest neighbours are listed, so longer bonds may be left out.", "In our tests on nine oxides of Zn, Cd or main-group metals, DD-RSH-CAM's gap was always wider than the measured one, by 0.7 eV on average. So this gap may be too wide, and levels may lie nearer one edge or both than is given.", "The remaining notes are on the crystal's structure and ground state.", "The gap in r²SCAN is typically 20 to 30% too narrow, by our tests."], "values": {"host_band_gap_eV": 3.57, "stable_charges": [0, -1], "further_charges_may_be_stable": true, "transition_levels": [{"charges": "0/-1", "above_valence_band_eV": 1.21, "below_conduction_band_eV": 2.36}]}, "structure": {"cell": {"a": 5.262, "c": 12.742}, "sites": [["Sr", "2b", 0, 0, 0.25], ["Sr", "4f", "1/3", "2/3", 0.6009], ["B", "2c", "1/3", "2/3", 0.25], ["P", "2a", 0, 0, 0], ["O", "6h", 0.4845, 0.969, 0.25]], "relaxed_in": "r²SCAN", "starting_structure": "a measured one from the Crystallography Open Database"}, "ground_state": {"method": "r²SCAN", "program": "our DFT code", "energy_above_hull_meV_per_atom": 0, "magnetic_order": "none"}, "notes_on_the_results": {"notes": ["VASP then ran DD-RSH-CAM on three of the defect's structures and on the perfect cell, with the atoms held. Those are the states that were stable in r²SCAN or might become so, and the hybrid hasn't tested any other charge. The valence-band top is the perfect cell's highest level, moved by r²SCAN's step from its k-point to the true top, and the gap of 3.6 eV is DD-RSH-CAM's by our DFT code. DD-RSH-CAM's share of exact exchange falls from 100% at short range to 23% at long range, which is the inverse of the crystal's electronic permittivity, and is half way between at 0.4 Å.", "As the Fermi level rises through the gap, the defect's charge goes from 0 to −1. (0/−1) lies 1.21 eV above the valence-band top and 2.36 eV below the conduction-band bottom. No positive state was found to be stable in the gap (but no starting structure put a second hole into the first one's distortion).", "Counting from the valence-band top, the study from r²SCAN's energies, in HSE06's gap of 2.9 eV, has (0/−1) at 1.07 eV. That puts (0/−1) 1.84 eV below HSE06's conduction-band bottom. That study's energy at a charge of 0 isn't plain r²SCAN's, whose self-interaction tends to spread a carrier. The trapped hole's energy is taken from its orbital, as calculated in the same structure without that carrier.", "At a charge of −1, it has 1 B at 1.40 Å, where O had 1 B at 1.38 Å. At a charge of 0, with one unpaired electron and 77% of the atoms' spin on one N, it has 1 B at 1.42 Å, where O had 1 B at 1.38 Å.", "With self-interaction taken out, the study in r²SCAN traps a hole 1.07 eV from the valence-band top, at a charge of 0. Methods can differ by half an eV or more on such a carrier, even on one structure."]}, "run_times": {"this_property": ["Our DFT code, r²SCAN DFPT permittivity and Born charges with their ground state (16 atoms, 75 k-points, further k-points of its own for the field's response): 12 s on 16 vCPUs (AMD EPYC).", "Our DFT code, RPA@r²SCAN dielectric matrix at one q-point with its ground state (16 atoms, 4 k-points, 1,275 empty bands, 150 eV screening cutoff): 30 s on 16 vCPUs (AMD EPYC).", "Our DFT code, DD-RSH-CAM single point (16 atoms, 50 k-points): 46 s on 16 vCPUs (AMD EPYC).", "Our DFT code, DD-RSH-CAM's screened stand-in single point with band energies (16 atoms, 50 k-points, bands at 2 k-points): 81 s on 16 vCPUs (AMD EPYC).", "Our DFT code, r²SCAN single point (16 atoms, 50 k-points): 11 s on 4 vCPUs (AMD EPYC).", "Our DFT code, HSE06 single point with band energies (16 atoms, 50 k-points, bands at 2 k-points): 55 s on 16 vCPUs (AMD EPYC).", "Our DFT code, r²SCAN single point with band energies (16 atoms, 108 k-points, bands at 4 k-points): 12 s on 4 vCPUs (AMD EPYC).", "Our DFT code, r²SCAN DFPT Γ-point phonons, permittivity and Born charges with their ground state (16 atoms, 75 k-points, further k-points of its own for the field's response): 39 s on 16 vCPUs (AMD EPYC).", "pydefect, finite-size charge corrections, 16 runs: 2 to 4 s each on 4 vCPUs (AMD EPYC), summing to 37 s.", "Its runs, timed or not, include those on the perfect crystal, and the semilocal search for the defect's structures."]}}